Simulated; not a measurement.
{"formula": "BaTeS3", "space_group": "Pna2_1", "property": "spin–orbit splittings at the band edges", "method": {"name": "r²SCAN with spin–orbit coupling", "program": "dft", "known_error": "In our tests on 11 semiconductors with no atom heavier than tellurium, r²SCAN's split-off energies were typically 5% under the measured ones (in Carrier and Wei, arXiv:cond-mat/0403409), while its gaps are usually too narrow, and its spin splittings have had only one test against measurement (Sakano et al., arXiv:1205.3005)."}, "notes": ["The bands, and so the gap, were made self-consistent with spin–orbit coupling, with no atom moved.", "Coordinates of k are in the reciprocal axes of the conventional cell.", "The remaining notes are on the crystal's structure and ground state.", "The gap in r²SCAN+rVV10 is typically 20 to 30% too narrow, by our tests.", "With spin–orbit coupling a gap in r²SCAN+rVV10 is usually too narrow, so it needn't be nearer the real one than the gap without."], "caution": "The crystal's structure or ground state is in some doubt; see the notes after the results.", "values": {"r²SCAN_gap_without_the_coupling_eV": 1.58, "r²SCAN_gap_with_the_coupling_eV": 1.46, "valence_top_at": "near k = (0.04, 0, 0)", "conduction_bottom_at": "near k = (0, 0.04, 0)", "valence_spin_splitting_meV": 19, "valence_spin_splitting_coefficient_α_eV_Å": 0.33, "conduction_spin_splitting_meV": 54, "conduction_spin_splitting_coefficient_α_eV_Å": 0.73}, "structure": {"cell": {"a": 7.886, "b": 6.919, "c": 10.451}, "sites": [["Ba", "4a", 0.1011, 0.041, 0], ["Te", "4a", 0.0539, 0.5334, 0.2191], ["S", "4a", 0.0012, 0.4054, 0.5002], ["S", "4a", 0.181, 0.8244, 0.2909], ["S", "4a", 0.2003, 0.8348, 0.7032]], "relaxed_in": "r²SCAN+rVV10", "starting_structure": "a calculated one from the Alexandria database"}, "ground_state": {"method": "r²SCAN+rVV10", "program": "dft", "energy_above_hull_meV_per_atom": 12, "magnetic_order": "none"}, "notes_on_the_results": {"notes": ["Without the coupling, the conduction edge at Γ has three levels within 153 meV. With it, the second pair of levels there lies 289 meV higher than the first, and the third 351 meV higher. The closest fit to one threefold level has a split-off energy of 289 meV. That doesn't count as a value, since without the coupling another level lies only 150 meV beyond them, and may be among those pairs.", "Without the coupling, the valence edge isn't a threefold level that lies clear of the other bands, so it gets no split-off energy.", "Spins at the valence edge: the band's two branches lie 19 meV apart. The edge lies 0.033 Å⁻¹ from Γ, where time reversal makes them meet, and 5.1 meV higher than the band there. Near Γ they part by 2αk, with a linear coefficient α of 0.33 eV Å along [0 1 0], 0.29 along [1 0 0], and next to nothing at right angles to both. The spins circle round the point at right angles to k, in Rashba's pattern. Their component along any one axis makes up at most 56% of their squared length, with each direction of k weighted by its splitting squared. Rashba's pattern makes up 100% of the spins' squared length, with the same weights.", "Spins at the conduction edge: the band's two branches lie 54 meV apart. The edge lies 0.038 Å⁻¹ from Γ, where time reversal makes them meet, and 13 meV lower than the band there. Near Γ they part by 2αk, with a linear coefficient α of 0.73 eV Å along [0 1 0], 0.28 along [1 0 0], and next to nothing at right angles to both. The spins keep mostly to one axis, along [1 0 0]. Their component along it makes up 98% of their squared length, with each direction of k weighted by its splitting squared. But the spin–orbit field that splits the branches keeps less to one axis than the spins do, since they follow it more fully along some axes than along others. The field's share, which is the largest α² over the sum of α² along α's three principal axes, is 87%, and counts as the overall share. Rashba's pattern makes up 36% of the spins' squared length, with the same weights.", "The remaining notes are on the crystal's structure and ground state.", "The crystal lies 12 meV per atom above another structure of this formula, one from the Materials Project in space group Pnma."]}, "run_times": {"this_property": ["r²SCAN single point, 2 runs (20 atoms): 22 s (24 k-points) and 44 s (72 k-points) on 4 vCPUs (AMD EPYC).", "r²SCAN single point with band energies (20 atoms, 24 k-points, bands at 42 k-points): 17 s on 16 vCPUs (AMD EPYC).", "r²SCAN single point with band energies (20 atoms, 24 k-points, bands at 4 k-points): 20 s on 4 vCPUs (AMD EPYC).", "r²SCAN+SOC single point with band energies (20 atoms, 24 k-points, with a search for the band edges over many further k-points): 2.2 min on 16 vCPUs (AMD EPYC).", "Together these used 45 vCPU-minutes."]}}